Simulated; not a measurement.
{"material": "amorphous SiO₂/largely crystalline HfO₂ with an oxide layer of 75% Mo and 25% Dy", "family": "dipole layers between amorphous silica and largely crystalline hafnia", "design": {"dopant": "Mo", "codopant": "Dy", "share": 25}, "added_cations_1e14_per_cm2": {"Dy": 1.81, "Mo": 5.44}, "method": "Learned potentials made this structure. NEP89 quenched the two films, and PET-MAD relaxed them, and then, with every mass set to 25 u, melted the middle of the stack at 5000 K, held it at 3200 K for 4.5 ps, cooled it to 1400 K in 9 ps and then to 100 K, and relaxed it. r²SCAN in our DFT code at 500 eV (PAW, Γ point, dipole correction) then relaxed it for up to 12 steps, towards 0.12 eV/Å. Atoms tagged 0 stayed where the potentials put them, and those tagged 2 moved as one body. The undoped stacks' and crystalline oxides' values were calculated beforehand in our DFT code, with the same PAW files. A threshold shift is the vacuum step of a blank, which is the same stack with a layer of HfO₂, less this stack's. The learned potential is poor for open 4f shells, so it melted Y in place of Dy, and only the DFT relaxation tells the two apart. There Dy is trivalent, with its 4f electrons held in the core, so their levels are left out of the gap.", "check_against_measurements": "This method missed its check: for six elements, differences between mean shifts were 0.32 V off, where 0.25 was allowed and predicting no change gives 0.44. That supports a large change's direction, and not its size. The other quantities are unchecked. Measured with Dy alone, in other stacks: about −0.25 V from a 1 nm cap, of which an unknown share reached the interface (Van Elshocht et al., Journal of Vacuum Science and Technology B 27, 209, 2009). No measured shift was compared for Mo.", "limits": "There is no silicon channel, gate metal or fixed charge, and the layer was put at the interface by hand. The potentials have no explicit long-range electrostatics. PET-MAD's energies favour large dipoles more than r²SCAN's do, so it probably exaggerates differences between layers. The slab's free faces can set its gap. The melt's height is fixed by an assumed volume for each oxide, which the added thickness mostly repeats.", "note": "This is one small glass. Its step scatters from glass to glass by 0.6 to 1.2 V, depending on the layer, so only the mean of many is a prediction. A state's shares are as our DFT code divides it among the atoms, and another division would give other shares.", "caution": "Some of these results are doubtful; see the notes after them.", "zero_of_the_shifts": "The blank only adds HfO₂ to HfO₂, which should shift nothing, yet its vacuum step lies 0.26 ± 0.05 V from that of the stack with no layer, for an unknown cause. So the zero of these shifts is unsure by about that much, and those from the blank were mostly more negative than the measured ones. This layer's mean shift is negative from the blank and positive from the stack with no layer, so the calculation doesn't show which way it moves a threshold.", "threshold_shift_of_all_cells_V": {"mean": -0.153, "standard_error": 0.077, "cells": 123, "mean_from_the_stack_with_no_layer": 0.105}, "r2SCAN": {"vacuum_step_hafnia_less_silica_eV": -3.319, "slab_gap_eV": 1.067, "highest_filled_state_shares": {"Si": 0.05, "O": 0.94, "Hf": 0.0, "Dy": 0.01, "Mo": 0.0}, "lowest_empty_state_shares": {"Si": 0.0, "O": 0.36, "Hf": 0.03, "Dy": 0.0, "Mo": 0.61}, "threshold_shift_V": 1.524, "largest_force_left_eV_per_angstrom": 0.112, "dopants": {"Dy": {"effective_coordination_number": 5.32, "oxygen_bond_angstrom": 2.219, "share_of_its_oxygens_on_Si": 0.36, "share_of_its_oxygens_on_Hf": 0.36}, "Mo": {"effective_coordination_number": 3.78, "oxygen_bond_angstrom": 1.785, "share_of_its_oxygens_on_Si": 0.17, "share_of_its_oxygens_on_Hf": 0.42}}, "Si_O_Si_bridges": 44, "oxygens_on_one_Si": 8, "O_O_bonds": 0}, "structure_from_the_learned_potentials": {"cell_angstrom": [10.5, 10.5, 30.0], "elements": "Si O O Si O O Si O O O O O O O O O O O Si Si O Si O O O O Si Si O O Si O O Si Si O Si O Si Si O O O O Si Si O O O O O O O Si Si O O O Si Si Si O O Si O O O Si O O O Si O O O O Hf O O O O Hf O O O O Hf O O O O O O Hf O Hf O O Hf O O O O Hf Hf Hf Hf Hf O Hf Hf Hf Hf O Hf Hf Hf O Hf O O O O Hf O Hf O O O O O O O O O O Hf O O Hf O Hf O O O O Dy Mo Mo O O O O Mo O O O Mo O O O Dy O O O O O O O Mo O O Mo", "tags": "00100110100011011001000010011011101100100111100001101101110010010111010111121121111211222212122221221222112121112122112211122111221212221122211211111111111111111111111111111", "positions_angstrom": [[9.808, 4.388, 5.839], [6.827, 3.411, 7.633], [8.678, 6.805, 11.957], [0.954, 9.727, 6.287], [6.502, 7.398, 5.291], [4.66, 6.614, 9.917], [2.934, 4.462, 8.974], [2.878, 5.903, 8.195], [8.461, 7.833, 9.544], [0.759, 0.532, 5.301], [5.803, 4.938, 5.843], [9.678, 7.114, 7.295], [5.126, 4.965, 12.135], [9.588, 3.115, 9.664], [9.866, 4.404, 7.454], [1.984, 9.518, 10.752], [8.986, 2.004, 11.902], [4.779, 7.23, 7.128], [6.358, 0.833, 6.275], [9.704, 1.742, 10.456], [8.28, 4.0, 5.445], [10.03, 7.358, 5.731], [0.396, 3.266, 5.346], [7.738, 0.859, 7.173], [6.388, 3.995, 10.152], [0.888, 8.255, 5.605], [6.811, 3.658, 6.037], [1.859, 6.75, 13.001], [1.177, 3.063, 19.019], [4.859, 0.7, 6.991], [10.427, 4.276, 8.935], [3.514, 8.611, 8.926], [5.459, 2.214, 11.862], [3.263, 0.778, 7.425], [5.811, 3.16, 8.882], [3.058, 4.705, 10.578], [3.914, 7.117, 8.471], [10.159, 9.804, 7.309], [5.733, 0.887, 10.895], [6.037, 6.415, 6.486], [4.265, 3.652, 8.452], [2.872, 8.733, 17.455], [5.833, 1.612, 9.4], [1.483, 3.804, 8.779], [4.085, 5.793, 11.216], [0.844, 1.93, 6.152], [7.196, 6.24, 7.645], [6.655, 10.052, 5.294], [10.175, 5.834, 5.165], [1.499, 5.496, 14.049], [9.937, 4.485, 12.112], [2.39, 1.992, 6.714], [3.311, 6.711, 12.319], [0.993, 10.455, 11.614], [7.415, 8.677, 5.688], [0.73, 1.33, 10.795], [10.158, 5.612, 9.809], [3.103, 0.744, 9.016], [9.21, 0.554, 7.82], [8.287, 7.394, 8.063], [9.889, 5.968, 11.395], [6.299, 2.237, 5.43], [8.869, 8.301, 5.044], [3.302, 9.889, 9.902], [10.222, 1.77, 7.351], [7.364, 3.866, 12.706], [6.964, 0.004, 11.334], [6.075, 3.718, 11.736], [7.6, 8.695, 7.33], [9.085, 0.575, 9.464], [2.43, 9.941, 6.955], [8.895, 3.408, 12.705], [6.095, 2.74, 20.986], [9.647, 8.108, 21.019], [4.589, 5.432, 19.525], [6.284, 9.034, 24.945], [6.131, 4.092, 19.391], [0.908, 8.403, 19.319], [2.786, 9.036, 24.947], [1.033, 5.57, 19.365], [8.689, 6.036, 19.03], [9.763, 9.611, 19.542], [1.908, 0.407, 12.945], [4.53, 6.631, 22.943], [9.95, 2.795, 20.962], [6.416, 5.507, 21.191], [4.529, 2.633, 24.519], [9.782, 6.595, 24.904], [1.032, 9.355, 23.134], [2.782, 3.781, 24.956], [6.365, 8.057, 20.986], [6.28, 1.34, 24.89], [1.134, 10.454, 15.649], [2.783, 10.47, 23.413], [1.024, 1.385, 22.934], [6.284, 10.471, 23.417], [4.528, 1.38, 22.933], [0.775, 6.715, 11.847], [9.784, 10.475, 23.42], [9.784, 9.038, 24.952], [9.781, 5.496, 21.276], [4.533, 9.353, 23.128], [8.033, 1.384, 22.938], [4.534, 7.887, 24.523], [1.12, 1.675, 20.815], [8.019, 1.88, 20.929], [1.03, 2.633, 24.524], [2.758, 4.439, 19.516], [6.277, 3.782, 24.946], [0.949, 6.956, 20.83], [8.066, 6.871, 20.842], [9.916, 4.253, 19.484], [8.035, 7.887, 24.524], [4.371, 2.947, 18.893], [6.28, 5.221, 23.423], [2.781, 5.222, 23.429], [4.604, 6.905, 20.873], [1.743, 8.12, 13.899], [1.033, 7.889, 24.529], [9.78, 1.342, 24.894], [5.865, 7.58, 17.226], [2.729, 0.237, 21.264], [1.073, 0.369, 19.237], [9.782, 5.225, 23.43], [8.036, 6.633, 22.942], [2.745, 9.385, 19.518], [9.827, 0.281, 21.222], [6.213, 0.227, 21.296], [8.033, 4.107, 23.137], [8.036, 9.356, 23.131], [2.744, 5.514, 21.271], [2.783, 6.594, 24.9], [8.452, 6.998, 16.27], [2.778, 1.34, 24.885], [1.032, 4.108, 23.142], [6.286, 6.591, 24.894], [6.207, 9.603, 19.581], [8.036, 3.649, 19.868], [4.528, 4.104, 23.132], [8.03, 2.635, 24.524], [9.78, 3.784, 24.956], [4.433, 1.622, 20.866], [3.136, 1.148, 17.344], [1.028, 6.636, 22.946], [6.659, 2.458, 18.09], [7.898, 8.388, 18.928], [0.91, 1.474, 17.303], [4.878, 1.53, 17.421], [2.181, 9.842, 14.399], [2.762, 8.006, 21.003], [7.928, 0.499, 19.45], [1.394, 3.037, 15.651], [4.482, 10.318, 10.906], [7.512, 6.817, 17.637], [3.098, 5.855, 17.659], [5.071, 2.267, 15.933], [4.55, 8.268, 19.296], [3.921, 7.315, 17.094], [6.751, 5.182, 17.683], [10.171, 9.726, 12.046], [9.476, 0.041, 17.588], [8.352, 8.873, 11.321], [9.484, 3.375, 14.267], [4.459, 0.275, 19.381], [3.862, 7.152, 15.423], [9.369, 2.673, 17.771], [10.343, 5.098, 16.353], [6.14, 0.119, 17.492], [2.808, 2.862, 20.968], [0.421, 4.311, 14.986], [7.936, 1.393, 15.75], [3.78, 10.049, 14.86], [8.121, 1.369, 17.414]]}, "structure_after_r2SCAN": {"cell_angstrom": [10.5, 10.5, 30.0], "elements": "Si O O Si O O Si O O O O O O O O O O O Si Si O Si O O O O Si Si O O Si O O Si Si O Si O Si Si O O O O Si Si O O O O O O O Si Si O O O Si Si Si O O Si O O O Si O O O Si O O O O Hf O O O O Hf O O O O Hf O O O O O O Hf O Hf O O Hf O O O O Hf Hf Hf Hf Hf O Hf Hf Hf Hf O Hf Hf Hf O Hf O O O O Hf O Hf O O O O O O O O O O Hf O O Hf O Hf O O O O Dy Mo Mo O O O O Mo O O O Mo O O O Dy O O O O O O O Mo O O Mo", "tags": "00100110100011011001000010011011101100100111100001101101110010010111010111121121111211222212122221221222112121112122112211122111221212221122211211111111111111111111111111111", "positions_angstrom": [[9.808, 4.388, 5.839], [6.827, 3.411, 7.633], [8.732, 6.764, 11.99], [0.954, 9.727, 6.287], [6.502, 7.398, 5.291], [4.683, 6.597, 9.9], [2.94, 4.461, 8.974], [2.878, 5.903, 8.195], [8.458, 7.809, 9.556], [0.759, 0.532, 5.301], [5.803, 4.938, 5.843], [9.678, 7.114, 7.295], [5.177, 4.952, 12.126], [9.611, 3.093, 9.681], [9.866, 4.404, 7.454], [2.01, 9.489, 10.737], [9.012, 1.966, 11.894], [4.779, 7.23, 7.128], [6.358, 0.833, 6.275], [9.731, 1.71, 10.448], [8.28, 4.0, 5.445], [10.03, 7.358, 5.731], [0.396, 3.266, 5.346], [7.738, 0.859, 7.173], [6.417, 3.982, 10.141], [0.888, 8.255, 5.605], [6.811, 3.658, 6.037], [1.935, 6.634, 12.996], [1.29, 2.878, 18.978], [4.859, 0.7, 6.991], [10.436, 4.253, 8.928], [3.55, 8.616, 8.928], [5.514, 2.205, 11.873], [3.263, 0.778, 7.425], [5.812, 3.155, 8.874], [3.086, 4.697, 10.582], [3.914, 7.117, 8.471], [10.159, 9.804, 7.309], [5.756, 0.882, 10.889], [6.037, 6.415, 6.486], [4.265, 3.652, 8.452], [2.981, 8.552, 17.437], [5.835, 1.608, 9.399], [1.494, 3.793, 8.791], [4.136, 5.772, 11.199], [0.844, 1.93, 6.152], [7.196, 6.24, 7.645], [6.655, 10.052, 5.294], [10.175, 5.834, 5.165], [1.646, 5.326, 13.993], [10.008, 4.459, 12.214], [2.39, 1.992, 6.714], [3.384, 6.697, 12.316], [1.014, 10.405, 11.602], [7.415, 8.677, 5.688], [0.754, 1.299, 10.82], [10.174, 5.564, 9.845], [3.1, 0.746, 9.017], [9.21, 0.554, 7.82], [8.287, 7.394, 8.063], [9.937, 5.924, 11.423], [6.299, 2.237, 5.43], [8.869, 8.301, 5.044], [3.325, 9.893, 9.894], [10.222, 1.77, 7.351], [7.419, 3.86, 12.691], [6.979, -0.019, 11.318], [6.123, 3.705, 11.72], [7.6, 8.695, 7.33], [9.108, 0.551, 9.465], [2.43, 9.941, 6.955], [8.932, 3.355, 12.707], [6.192, 2.567, 20.958], [9.738, 7.936, 20.974], [4.699, 5.222, 19.541], [6.389, 8.873, 24.914], [6.234, 3.895, 19.344], [1.017, 8.218, 19.299], [2.89, 8.876, 24.916], [1.125, 5.384, 19.335], [8.812, 5.861, 18.98], [9.88, 9.439, 19.513], [1.939, 0.307, 12.957], [4.635, 6.471, 22.911], [10.054, 2.617, 20.912], [6.532, 5.339, 21.172], [4.634, 2.473, 24.488], [9.887, 6.434, 24.872], [1.137, 9.195, 23.102], [2.887, 3.621, 24.925], [6.487, 7.884, 20.955], [6.385, 1.18, 24.858], [1.18, 10.274, 15.662], [2.888, 10.31, 23.382], [1.129, 1.225, 22.902], [6.389, 10.311, 23.385], [4.633, 1.22, 22.902], [0.841, 6.643, 11.858], [9.888, 10.315, 23.388], [9.889, 8.878, 24.92], [9.881, 5.324, 21.246], [4.638, 9.193, 23.096], [8.137, 1.224, 22.906], [4.639, 7.727, 24.492], [1.221, 1.504, 20.77], [8.118, 1.706, 20.898], [1.135, 2.473, 24.492], [2.853, 4.27, 19.48], [6.382, 3.622, 24.915], [1.051, 6.774, 20.795], [8.177, 6.676, 20.802], [10.006, 4.06, 19.417], [8.14, 7.727, 24.493], [4.464, 2.753, 18.851], [6.385, 5.061, 23.391], [2.886, 5.062, 23.398], [4.719, 6.733, 20.84], [1.776, 7.968, 13.948], [1.138, 7.729, 24.497], [9.885, 1.182, 24.863], [5.941, 7.382, 17.176], [2.828, 0.067, 21.23], [1.156, 0.189, 19.198], [9.887, 5.064, 23.399], [8.14, 6.473, 22.91], [2.85, 9.201, 19.481], [9.935, 0.109, 21.196], [6.322, 0.056, 21.266], [8.138, 3.947, 23.105], [8.141, 9.196, 23.1], [2.83, 5.345, 21.239], [2.888, 6.434, 24.868], [8.514, 6.806, 16.198], [2.883, 1.18, 24.853], [1.136, 3.948, 23.11], [6.39, 6.431, 24.863], [6.316, 9.426, 19.546], [8.133, 3.476, 19.84], [4.633, 3.944, 23.1], [8.135, 2.475, 24.492], [9.885, 3.624, 24.924], [4.532, 1.452, 20.837], [3.219, 0.94, 17.341], [1.133, 6.476, 22.914], [6.751, 2.244, 18.085], [7.985, 8.191, 18.863], [1.005, 1.316, 17.236], [4.962, 1.329, 17.402], [2.211, 9.703, 14.37], [2.87, 7.83, 20.97], [8.041, 0.313, 19.43], [1.47, 2.858, 15.568], [4.481, 10.341, 10.917], [7.604, 6.63, 17.584], [3.236, 5.672, 17.658], [5.162, 2.077, 15.926], [4.662, 8.087, 19.279], [4.016, 7.136, 17.035], [6.874, 4.988, 17.659], [10.203, 9.669, 12.054], [9.561, -0.147, 17.555], [8.363, 8.833, 11.34], [9.522, 3.211, 14.265], [4.569, 0.096, 19.361], [3.902, 6.954, 15.373], [9.464, 2.506, 17.741], [10.465, 4.948, 16.249], [6.237, -0.082, 17.472], [2.91, 2.689, 20.94], [0.516, 4.144, 14.878], [8.015, 1.203, 15.732], [3.81, 9.88, 14.848], [8.226, 1.178, 17.387]]}, "notes_on_the_results": {"known_limit": "Where our DFT code holds a lanthanide's 4f shell in the core, it uses pslibrary's PAW files with an added f projector. That projector was set by agreement with VASP, so a repeat in VASP isn't wholly independent. "}, "run_times": ["melt and quench of 2 cells with the learned potential PET-MAD, 64 runs (173 atoms): 3,286 to 8,444 s each on 4 vCPUs (AMD EPYC, Intel Xeon).", "r²SCAN relaxation in our DFT code, 126 runs (173 atoms): 131 to 970 s each on 16 vCPUs (AMD EPYC, Intel Xeon).", "HSE06 single point in our DFT code, 4 runs (173 atoms): 811 to 1,374 s each on 16 vCPUs (AMD EPYC, Intel Xeon)."]}